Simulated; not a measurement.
{"material": "amorphous As₄₇Ge₉Te₄₄", "nominal_atomic_percent": {"As": 47.0, "Ge": 9.0, "Te": 44.0}, "how_its_cells_were_made": "A learned potential (a NEP) cooled 6 melts of about 100 atoms (starting temperature 1200 K) at 0.7 K/ps, under 0.3 GPa, and another, PET-MAD, annealed them. VASP, in r²SCAN+rVV10 without spin, then relaxed each glass's atoms and volume at 0 K. The melts were cooled under a load, which was chosen to bring six trial glasses near their measured densities. So fast a quench leaves more disorder than a real glass has, and the composition may really crystallise or unmix.", "cell": "Number 5 of 6. One cell's values scatter about the glass's.", "atoms_in_the_cell": {"As": 46, "Ge": 9, "Te": 43}, "structure": {"method": "A learned potential's quench, last relaxed in r²SCAN+rVV10 by our DFT code.", "cubic_cell_side_angstrom": 14.475, "positions_angstrom": {"As": [[10.49, 11.94, 3.01], [3.57, 8.86, 7.92], [5.53, 4.02, 11.14], [4.6, 5.15, 0.27], [5.13, 7.63, 9.37], [3.39, 0.12, 8.46], [11.21, 4.31, 10.6], [10.82, 14.35, 5.65], [9.12, 12.51, 5.07], [4.61, 2.69, 0.08], [10.7, 10.99, 9.34], [7.7, 3.45, 12.13], [4.06, 10.97, 9.28], [5.48, 6.03, 12.59], [10.34, 14.44, 12.84], [4.57, 6.04, 3.77], [1.66, 8.03, 9.24], [12.65, 8.59, 4.68], [9.2, 6.83, 13.14], [7.19, 8.51, 8.31], [9.35, 3.6, 7.45], [1.45, 11.73, 7.55], [1.52, 8.98, 3.55], [13.79, 14.45, 2.62], [4.03, 2.81, 5.28], [1.89, 3.44, 12.37], [2.6, 4.77, 4.61], [7.41, 7.83, 1.91], [11.09, 3.33, 12.92], [4.73, 6.52, 6.19], [6.94, 7.57, 6.0], [3.15, 6.39, 11.8], [2.28, 5.37, 13.91], [8.51, 13.83, 11.25], [8.3, 1.69, 10.41], [1.1, 13.74, 9.01], [2.06, 11.85, 3.76], [11.25, 7.44, 2.94], [7.83, 4.7, 3.71], [4.07, 2.32, 12.21], [5.12, 9.53, 11.02], [0.19, 7.13, 4.61], [12.04, 0.17, 11.05], [14.32, 5.98, 2.39], [14.26, 11.98, 2.66], [10.48, 2.3, 9.27]], "Ge": [[13.13, 2.02, 12.25], [9.74, 7.96, 11.03], [11.39, 14.26, 3.22], [9.75, 3.15, 3.73], [3.94, 8.44, 3.55], [2.5, 2.03, 7.18], [2.97, 11.61, 1.49], [0.28, 0.11, 4.87], [11.61, 7.19, 13.65]], "Te": [[13.81, 3.8, 10.42], [4.69, 13.48, 11.19], [10.19, 1.57, 1.73], [12.35, 8.07, 11.25], [13.23, 12.36, 11.28], [6.62, 1.26, 8.57], [1.71, 13.08, 11.44], [11.38, 7.61, 6.79], [0.74, 11.63, 0.18], [5.65, 4.19, 6.92], [6.31, 2.66, 3.4], [13.87, 12.36, 6.0], [0.64, 1.79, 13.98], [1.38, 3.79, 2.49], [4.48, 9.46, 1.16], [8.66, 12.43, 1.24], [5.57, 12.02, 13.34], [12.72, 4.91, 14.25], [1.54, 7.67, 1.25], [2.73, 9.0, 12.04], [8.7, 6.47, 9.14], [11.86, 4.33, 7.03], [8.83, 1.58, 5.7], [14.39, 9.85, 8.55], [9.6, 13.31, 8.86], [10.07, 10.11, 6.85], [7.1, 2.02, 14.27], [12.22, 8.93, 1.01], [6.3, 11.72, 8.14], [12.19, 3.72, 4.31], [11.02, 12.17, 13.93], [8.26, 9.01, 14.18], [8.23, 5.43, 1.21], [9.13, 8.83, 3.66], [5.81, 9.71, 4.94], [14.45, 2.06, 6.53], [4.55, 13.6, 0.93], [8.68, 10.31, 10.93], [1.14, 5.81, 7.4], [2.64, 4.03, 8.88], [2.76, 14.46, 4.0], [4.78, 13.39, 6.4], [7.03, 13.34, 3.76]]}}, "density": {"method": "The volume that VASP's r²SCAN+rVV10 gave after the learned potential's quench.", "known_error": "It was about 4% under the measured density in 32 chalcogenide glasses and films.", "g_per_cm3": 5.25}, "thermal_conductivity": {"method": "Calculated by the harmonic theory of Allen and Feldman, in r²SCAN+rVV10 without spin, by our plane-wave PAW DFT code. That relaxed the cell's atoms again at its volume, to 0.003 eV/Å, and found its force constants by perturbation theory, at 300 eV and Γ. They were interpolated to 4×4×4 wavevectors. The long-ranged forces of the Born charges are left out in this cell, where the filled and empty levels at that k-point, which may be a defect's, lie within 0.5 eV, and the levels there are smeared by 0.05 eV. A mode's diffusivity sums its couplings to the others by the heat flux, and we gave that sum's delta function a Gaussian's standard deviation of 0.34 meV, which is four spacings of the lower half of the modes. The modes have Bose–Einstein statistics, and the structure is frozen at every temperature. Anharmonicity, the long free paths of sound waves, any electrons' heat and a film's interfaces are left out.", "known_error": "It usually reads low, and it failed its check on changes. For about 35 chalcogenide glasses and films at room temperature, it gave a median of about 0.75 of the measured value, and 0.6 to 1.15 for eight in ten. Most bulk selenides read about 0.7, as did Ge₂Sb₂Te₅, the best-measured film, while one laboratory's films and two Te-rich glasses mostly read high. It followed the changes among bulk Ge–Ga–Se glasses, but among like tellurides it did worse than assuming none. Other temperatures are unchecked, and many such glasses soften or crystallise below 600 K.", "at_300_k_w_per_m_k": 0.145, "along_x_y_and_z_at_300_k_w_per_m_k": [0.134, 0.155, 0.146], "by_temperature_w_per_m_k": {"100 K": 0.135, "150 K": 0.141, "200 K": 0.143, "250 K": 0.144, "300 K": 0.145, "400 K": 0.146, "500 K": 0.146, "600 K": 0.146}}, "run_times": ["r²SCAN+rVV10 relaxation, perturbation theory and Allen–Feldman sums in our DFT code (98 atoms): 963 s on 16 vCPUs (AMD EPYC)."]}